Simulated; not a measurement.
{"formula": "Bi2GeSe4", "space_group": "R3m", "property": "refractive index and optical absorption", "method": {"name": "r²SCAN+rVV10 by independent particles, moved to HSE06's gap, without excitons, local fields, phonons or spin–orbit coupling", "program": "dft", "known_error": "In our test on PbTe, whose gap spin–orbit coupling nearly closes, this method falsely made it a solar cell of 28% efficiency."}, "notes": ["Local fields would lower the index and the absorption most for light polarised perpendicular to its layers. In our tests on four layered semiconductors, that index less the one within the layers was 0.2 to 0.6 too high, so a large birefringence may be half the real one, and a small one many times too small or of the wrong sign. If p, d or f levels of Bi form a band edge, spin–orbit coupling mixes them, which can brighten a weak or forbidden transition, though not one that parity forbids.", "The onsets share the error of HSE06's gap. In our tests on 56 compounds of Tl, Pb or Bi, HSE06 without spin–orbit coupling missed the measured gap by 0.5 eV on average, and was usually too wide.", "Coordinates of k are in the reciprocal axes of the conventional cell.", "The remaining notes are on the crystal's structure and ground state.", "Without spin–orbit coupling, the gap in r²SCAN+rVV10 of a compound of Pb, Bi or Po can be far wider than the real one, as it is in PbTe and Bi₂Te₃.", "With spin–orbit coupling a gap in r²SCAN+rVV10 is usually too narrow, so it needn't be nearer the real one than the gap without."], "caution": "Some of these results are doubtful; see the notes after them.", "structure": {"cell": {"a": 4.068, "c": 39.996}, "sites": [["Bi", "3a", 0, 0, 0], ["Bi", "3a", 0, 0, 0.4317], ["Ge", "3a", 0, 0, 0.5709], ["Se", "3a", 0, 0, 0.1378], ["Se", "3a", 0, 0, 0.2927], ["Se", "3a", 0, 0, 0.7147], ["Se", "3a", 0, 0, 0.8736]], "relaxed_in": "r²SCAN+rVV10", "starting_structure": "a calculated one, made by putting other elements into a structure from the Materials Project or the Crystallography Open Database and relaxing it with the learned potential PET-OMat"}, "values": {"refractive_index_at_long_wavelengths": 4.71, "electronic_permittivity": 22.2, "refractive_index_at_589_nm": 5.43, "refractive_index_at_589_nm_by_polarisation": {"across c": 5.51, "along c": 5.26}, "birefringence_at_long_wavelengths": 0.186, "birefringence_at_589_nm": 0.25, "abbe_number": null, "onset_of_direct_absorption_at_1_per_μm_eV": 0.47, "onset_above_band_gap_eV": 0.01, "onset_of_direct_absorption_at_10_per_μm_eV": 1.11, "direct_absorption_at_589_nm_per_μm": 35, "efficiency_of_an_ideal_solar_cell_0.5_μm_thick_by_direct_absorption_percent": 12.5}, "ground_state": {"method": "r²SCAN+rVV10", "program": "dft", "energy_above_hull_meV_per_atom": 47, "magnetic_order": "none"}, "notes_on_the_results": {"notes": ["Spin–orbit coupling takes much of HSE06's gap, so this spectrum, which lacks it, may be far from the real one.", "Every transition is moved up by 0.08 eV, which makes the least direct gap 0.47 eV, as in HSE06. That is also its band gap, to within 0.02 eV.", "The transition across r²SCAN+rVV10's least direct gap, at the zone-boundary point k = (0, 0, 1.5), is weak: its Kane energy 2|p|²/m is 0.21 eV, as a mean over polarisations (0.00 across c and 0.63 along c). The first transition at that point whose mean Kane energy is 1 eV or more lies 0.89 eV higher.", "Up to 7 eV, the mean ε₂, smoothed, has a peak of 35 at 2.7 eV.", "Light of 589 nm lies above the direct gap, so the index there is the real part of a complex one, which we haven't tested and which can change fast with the wavelength. The mean index rises by 0.4883 from 656 to 486 nm, for an Abbe number of 9.0, which doesn't count, since the crystal absorbs at or near those wavelengths.", "Sunlight (AM1.5G) offers 66.8 mA/cm² above the band gap of 0.46 eV, of which a film 500 nm thick on a mirror, with no reflection at its front, absorbs 65.6. With only the radiative loss of a perfect absorber with that gap, a film's efficiency would be 12.5%.", "Spin–orbit coupling, which is left out, leaves little or no band gap, and may move the onsets too. A solar cell's efficiency could be far from this one.", "The remaining notes are on the crystal's structure and ground state.", "Another structure of this formula, one built by analogy with a form of PbBi₂Se₄, in space group R-3m, lies 20 meV per atom below the crystal."]}, "run_times": {"this_property": ["HSE06 single point with band energies (7 atoms, 100 k-points, bands at 4 k-points): 53 s on 16 vCPUs (AMD EPYC).", "r²SCAN+rVV10 single point with independent-particle optics, 2 runs (7 atoms, 196 k-points): 39 s (1 k-point for the optics, 10 empty bands) and 4.3 min (35 empty bands) on 4 vCPUs (AMD EPYC).", "Together these used 34 vCPU-minutes."]}}